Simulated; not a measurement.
{"formula": "BaRhPdSn2", "space_group": "P4/nmm", "property": "phonon-limited electrical resistivity", "method": {"name": "Harmonic phonons and their coupling to the electrons by linear response in PBEsol, with spin–orbit coupling, and then the Boltzmann equation, whose result our own script scales to the converged plasma energy", "program": "dft", "known_error": "In our tests on 16 heavy metals it gave 0.6 to 1.3 times the measured resistivities, and typically 0.85 times."}, "notes": ["The mesh of phonons stands for a supercell 11 Å wide. The electrons' smearing of 0.4 eV, with which the phonons were calculated, can hide a weak charge-density wave. For the sums over the Fermi surface, the phonons and their coupling were interpolated onto a much denser mesh.", "The resistivity that is given without an axis is the inverse of the conductivity's mean over directions, the mean free path is a mean too, and the plasma energy a root mean square.", "Spin fluctuations are left out, and if they are strong here they would add to the resistivity.", "In our tests on 19 superconductors, which were without spin–orbit coupling, λ in PBEsol missed the value inferred from experiment by a factor of 1.4 on average.", "It's in PBEsol since we don't run r²SCAN's linear response with spin–orbit coupling."], "caution": "Some of these results are doubtful; see the notes after them.", "structure": {"origin_choice": 2, "cell": {"a": 4.597, "c": 11.303}, "sites": [["Ba", "2c", 0.25, 0.25, 0.2464], ["Rh", "2a", 0.75, 0.25, 0], ["Pd", "2c", 0.25, 0.25, 0.6327], ["Sn", "2b", 0.75, 0.25, 0.5], ["Sn", "2c", 0.25, 0.25, 0.8828]], "relaxed_in": "r²SCAN", "starting_structure": "a calculated one from the Open Quantum Materials Database"}, "values": {"resistivity_300K_microohm_cm": 28, "resistivity_by_axis_300K_microohm_cm": {"a": 23, "c": 49}, "resistivity_rise_300K_percent_per_K": 0.35, "resistivity_77K_microohm_cm": 5.7, "resistivity_of_8nm_wire_along_best_of_three_axes_300K_microohm_cm": 40, "current_weighted_mean_free_path_300K_nm": 7.5, "drude_lifetime_300K_fs": 12, "electronic_thermal_conductivity_by_wiedemann_franz_300K_W_per_m_K": 27, "plasma_energy_eV": 3.8, "plasma_energy_by_axis_eV": {"a": 4.2, "c": 2.9}, "root_mean_square_fermi_speed_1e6_m_per_s": 0.53, "states_of_both_spins_at_fermi_level_per_eV_per_atom": 0.47, "electron_phonon_coupling_lambda": 0.35, "transport_electron_phonon_coupling": 0.35, "phonon_energy_below_which_half_of_the_transport_coupling_lies_meV": 9.5, "phonon_energy_below_which_half_of_the_resistivity_at_77K_lies_meV": 8.6}, "ground_state": {"method": "r²SCAN", "program": "dft", "energy_above_hull_meV_per_atom": 2, "magnetic_order": "none"}, "notes_on_the_results": {"notes": ["The values aren't for the structure given, but for the one to which it relaxes again in PBEsol without spin–orbit coupling, where its volume is 3.2% smaller.", "In μΩ cm, the resistivity is 1207 times the transport coupling, λ_tr, over the square of the plasma energy in eV, times 0.98 for how fully 300 K excites the phonons, and times 0.99 for the rest: the current favours the states that scatter least, and the bands change within kT of the Fermi level. The rise with temperature and the value at 77 K are by Ziman's formula, which at 77 K lay 10 to 80% above the full Boltzmann equation in our tests.", "The wire is a square one along a, the best of three directions at right angles, whose walls scatter every electron diffusely. Wires in other directions may differ: in our two tests on cubic metals, they gave up to 7% more in NiAl, and about twice as much in ReO₃.", "The mean free path isn't scaled to the converged plasma energy, and its convergence with the mesh for the Fermi surface wasn't checked. With an eighth of the points on the mesh for the Fermi surface, the resistivity comes out within 1%, and changes by up to 3% along single directions, and the wire's differs by under 1%. The full mesh's density of states is within 3% of the converged one. The phonons' own mesh wasn't refined. The phonons were calculated directly at none of the wavevectors that would double the primitive cell, so an instability there could be missed."]}, "run_times": {"this_property": ["PBEsol single point, 2 runs (10 atoms): 5 s (36 k-points) and 15 s (384 k-points) on 4 vCPUs (Intel Xeon).", "PBEsol relaxation (10 atoms, 192 k-points, 6 steps): 19 s on 4 vCPUs (Intel Xeon).", "PBEsol+SOC DFPT electron–phonon coupling with its ground state, Boltzmann resistivity and Eliashberg equations (10 atoms, 243 k-points, 9-point q-mesh, 4,608-point fine k- and q-mesh): 2.3 h on 60 vCPUs (Intel Xeon).", "Together these used 137 vCPU-hours."]}}